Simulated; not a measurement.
{"formula": "Sc3RhZn3Ge2", "space_group": "P-62m", "property": "optical response and colour of a metal", "method": {"name": "r²SCAN", "program": "dft", "known_error": "In our tests on 21 metals, its reflectance near 633 nm missed the measured one by 4 percentage points in the median, but by 19 to 28 in copper, TiN and AuAl₂, and in an earlier test by 38 in VN."}, "notes": ["The spectrum is that of independent particles, without local fields or spin–orbit coupling. The free electrons' damping isn't calculated, but taken as 0.1 eV. The transitions between bands are smeared by 0.1 eV, and their lifetimes, which would smooth peaks and dips, are left out.", "A reflectance is a flat surface's at normal incidence, and the colour is that of its mirror reflection in daylight. They and ε are means over polarisations. The film is free-standing and has that mean ε, and the sunlight is AM1.5G. The sphere is far smaller than the wavelength, and a value for a range is a mean over photon energy. The dip is the lowest clear local minimum from 390 to 750 nm, and its place is only rough.", "The lowest plasmon is taken as the first energy at which ε₁ rises through zero with an ε₂ under 2, or under 5 if that zero is sharp. The strongest peak of energy loss can lie far higher. Over 8 eV ε₁ often grazes zero, so the plasmon can be many eV wide, and another zero could have counted. Its energy hasn't been tested against measurement."], "structure": {"cell": {"a": 6.639, "c": 4.027}, "sites": [["Sc", "3f", 0.4094, 0, 0], ["Rh", "1a", 0, 0, 0], ["Zn", "3g", 0.7586, 0, 0.5], ["Ge", "2d", "1/3", "2/3", 0.5]], "relaxed_in": "r²SCAN", "starting_structure": "a guess, made by putting other elements into another crystal's structure, and relaxing or resizing it with learned potentials"}, "values": {"unscreened_plasma_energy_of_free_electrons_eV": 3.15, "least_unscreened_plasma_energy_over_polarisations_eV": 3.05, "polarisation_of_plasmon_and_onset": "none, as they are those of the mean ε", "lowest_plasmon_eV": 14.99, "interband_onset_eV": null, "reflectance_percent": {"450 nm": 52, "550 nm": 41, "633 nm": 49, "650 nm": 50}, "permittivity_at_633_nm": {"ε1": 1.7, "ε2": 17}, "dip_in_reflectance": {"wavelength_nm": 550, "reflectance_percent": 41}, "interband_ε2": {"0.5 eV": 34, "0.75 eV": 35, "1 eV": 31, "1.25 eV": 26, "1.5 eV": 22, "2 eV": 16, "3 eV": 17, "5 eV": 9.1}, "colour_CIELAB": {"L*": 72, "a*": 8, "b*": -7, "C*": 11}, "sunlight_absorbed_by_an_opaque_piece_percent": 48, "daylight_through_a_10_nm_film_percent": 31, "width_of_hyperbolic_range_eV": 0.0, "absorption_of_a_small_sphere_in_water_um2_per_um3": {"400 to 700 nm": 13, "700 to 1350 nm": 5.5}, "mean_interband_ε2_from_800_to_2500_nm": 30}, "ground_state": {"method": "r²SCAN", "program": "dft", "energy_above_hull_meV_per_atom": 1, "magnetic_order": "none"}, "notes_on_the_results": {"notes": ["The free electrons' plasma energy is 3.15 eV (3.1 across c and 3.3 along c). The mean ε₁ first rises through zero at 0.54 eV, but with an ε₂ of 41 that is too damped to count as a plasmon. The lowest zero that is sharp, or has little loss, is the plasmon at 14.99 eV.", "Up to 8 eV, the mean ε₂ of the transitions between bands has local peaks of 21 at 2.7 eV and 16 at 3.9 eV. It is already over 1 at 0.3 eV, the lowest energy that is looked at, so no onset is given. A clear window, in which it stays under 1 just above the plasmon, is looked for only where the plasmon lies under 5 eV.", "At 633 nm, by axis, ε is 2.8 + 16i across c and −0.55 + 17i along c. Depending on the polarisation, it reflects 48% across c and 52% along c, a contrast of 4 points.", "Between 0.5 and 5 eV, a small sphere of it in water absorbs with its most prominent peak at 3.48 eV, where its cross-section for each volume is 28 μm² per μm³ and ε is 0.36 + 12i. By 5 eV that cross-section has risen further, to 56. The sphere's plasmon needs ε₁ near −3.5 and a small ε₂.", "From 2.80 eV to 3.28 eV, ε₁ is negative for one polarisation and positive for another, and that is the widest of several such stretches. But to count as hyperbolic it has to be larger in size than ε₂ in both, and no such range is 0.05 eV wide. Within that stretch it comes nearest at 3.20 eV, where ε is −1.4 + 15i across c and 1.0 + 15i along c."]}, "run_times": {"this_property": ["r²SCAN single point with independent-particle optics (9 atoms, 539 k-points, 124 bands, k·p interpolation between the k-points): 78 s on 4 vCPUs (AMD EPYC)."]}}